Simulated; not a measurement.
{"formula": "La6ReCl10", "space_group": "P1", "property": "relaxed structure and formation energy", "method": {"name": "r²SCAN+rVV10", "program": "dft", "known_error": "On compounds with a large volume per atom in our tests, it missed measured formation enthalpies by 0.06 eV per atom and volumes by 1.7% on average. Its competing phases and elements may have used any of our builds. Put on one zero, their energies agreed within 0.13 meV per atom in nine of ten, but about one magnetic run in fifty ended in another state."}, "notes": ["A learned potential took the relaxation's first steps, and DFT finished it. No distortion of lower symmetry was looked for, except any that an order of spins or orbitals brings, so the crystal may be unstable against one.", "The values with spin–orbit coupling rest on a further run, with no atom moved and the spins started along c. All the others leave it out.", "In our tests the cohesive energies of 22 transition metals missed by 0.4 eV per atom on average, and a compound carries its elements' errors in proportion.", "A label such as La1 counts that element's sites, in the structure's order.", "The formation energy is relative to double hcp La, hcp Re and Cl₂ molecules.", "Our list of phases has no other structure of this formula, so none was compared.", "Its gap is called direct or indirect in the zone of the magnetic cell, which is twice as large as the crystal's primitive cell and folds its bands.", "r²SCAN+rVV10 can choose the wrong magnetic order, or give one to a crystal that really has none."], "caution": "Some of these results are doubtful; see the notes after them.", "values": {"formation_energy_eV_per_atom": -2.252, "energy_above_hull_meV_per_atom": 19, "cohesive_energy_eV_per_atom": 4.99, "band_gap_eV": 0.3, "gap_is_direct": false, "least_direct_gap_eV": 0.34, "density_g_per_cm3": 4.56, "volume_Å3_per_atom": 29.42, "magnetic_order": "antiferromagnetic", "kind_of_order_is_decided_in_this_method": true, "net_moment_μB_per_formula_unit": 0.0, "formation_energy_with_spin_orbit_eV_per_atom": -2.246, "band_gap_with_spin_orbit_eV": 0.22, "dimensions_of_bonding": 3, "is_polar": true, "nearest_neighbours_Å": {"La–Re": 2.56, "La–Cl": 2.86}, "neighbours": {"La1, La4, La5 and La6": "1 Re at 2.83 to 3.06 Å and 6 Cl at 2.86 to 3.15 Å", "La2 and La3": "1 Re at 2.56 to 2.75 Å and 5 Cl at 2.88 to 3.03 Å", "Re": "6 La at 2.56 to 3.06 Å [octahedron, uneven bonds, angles 86 to 94°]", "Cl1, Cl4, Cl5 and Cl10": "3 La at 2.86 to 3.04 Å", "Cl2 and Cl3": "3 La at 2.89 to 3.15 Å", "Cl6, Cl7, Cl8 and Cl9": "4 La at 2.94 to 3.12 Å"}, "shortest_distances_of_other_pairs_Å": {"La–La": 3.85}, "lowest_mixture_of_other_formulas": [{"formula": "LaCl", "space_group": "P6_3/mmc", "share_of_atoms": 0.471, "formation_energy_eV_per_atom": -1.954, "structure_is_by_analogy": true}, {"formula": "LaCl3", "space_group": "P6_3/m", "share_of_atoms": 0.471, "formation_energy_eV_per_atom": -2.871, "structure_is_from": "the Materials Project"}, {"formula": "Re", "share_of_atoms": 0.059}], "energy_above_that_mixture_meV_per_atom": 19}, "structure": {"cell": {"a": 7.574, "b": 8.953, "c": 8.946, "alpha": 110.09, "beta": 111.89, "gamma": 98.86}, "sites": [["La", "1a", 0, 0, 0], ["La", "1a", 0.1374, 0.3661, 0.8763], ["La", "1a", 0.3055, 0.7959, 0.7794], ["La", "1a", 0.4442, 0.157, 0.654], ["La", "1a", 0.5869, 0.2745, 0.1973], ["La", "1a", 0.8583, 0.8791, 0.4567], ["Re", "1a", 0.2249, 0.0708, 0.8264], ["Cl", "1a", -0.0046, 0.6597, 0.8624], ["Cl", "1a", 0.1396, 0.8869, 0.3096], ["Cl", "1a", 0.3062, 0.2701, 0.344], ["Cl", "1a", 0.44, 0.4957, 0.7886], ["Cl", "1a", 0.4781, 0.5767, 0.2215], ["Cl", "1a", 0.6088, 0.8707, 0.6546], ["Cl", "1a", 0.6763, 0.9516, 0.125], ["Cl", "1a", 0.7709, 0.2044, 0.5317], ["Cl", "1a", 0.837, 0.2874, 0.9991], ["Cl", "1a", 0.9646, 0.5776, 0.4308]], "relaxed_in": "r²SCAN+rVV10", "before_relaxation": {"source": "a guess, made by putting other elements into another crystal's structure, and relaxing or resizing it with learned potentials", "space_group": "P1", "cell": {"a": 7.608, "b": 9.04, "c": 9.081, "alpha": 110.69, "beta": 112.21, "gamma": 98.51}, "sites": [["La", "1a", 0, 0, 0], ["La", "1a", 0.128, 0.3592, 0.8751], ["La", "1a", 0.3018, 0.7943, 0.7747], ["La", "1a", 0.4305, 0.1479, 0.66], ["La", "1a", 0.5888, 0.2749, 0.1998], ["La", "1a", 0.8487, 0.8799, 0.4497], ["Re", "1a", 0.2286, 0.0734, 0.8156], ["Cl", "1a", 0.0021, 0.6597, 0.8622], ["Cl", "1a", 0.1287, 0.8889, 0.3042], ["Cl", "1a", 0.3017, 0.2721, 0.3338], ["Cl", "1a", 0.4098, 0.4864, 0.7701], ["Cl", "1a", 0.4797, 0.5786, 0.2148], ["Cl", "1a", 0.6098, 0.8653, 0.6582], ["Cl", "1a", 0.6782, 0.9537, 0.1228], ["Cl", "1a", 0.7488, 0.1984, 0.5305], ["Cl", "1a", 0.8308, 0.2835, 0.9964], ["Cl", "1a", 0.957, 0.5771, 0.4266]]}}, "notes_on_the_results": {"notes": ["The hull is built from a list of measured and predicted phases of these elements, in the same method. Most of those were relaxed by a learned potential and then loosely by DFT, which in a few left the potential's cell as it was. Unlike the crystal, the competing phases and elements weren't searched for opposed orders of spins that no one atom holds, which could lower some of them.", "Through their 6 Cl, La1 and La4 each share edges with 5 La, and corners with 5 La (La–Cl–La 81 to 157°). Through their 5 Cl, La2 and La3 each share edges with 2 La, and corners with 8 La (La–Cl–La 81 to 168°). Through their 6 Cl, La5 and La6 each share edges with 4 La, and corners with 7 La (La–Cl–La 85 to 168°). That count leaves out Re.", "Each spin is spread over several atoms or lies between them. The spin density's absolute value adds up to 1.18 μB per formula unit, and the moments within atomic spheres, without their signs, to 0.31. The state that counts as parallel spins has a net moment of 1.00 μB per formula unit.", "Spin–orbit coupling changes the gap by at most a third, and on average narrows the direct gaps by under a third of the least one, so the bands are taken not to be inverted by it. Its band edges weren't searched for again with spin–orbit coupling, so its gap with that may be too wide.", "In r²SCAN+rVV10, a gap as narrow as this crystal's is often half the real one, or less."]}, "run_times": {"relaxation_and_ground_state": ["The learned potential PET-MAD, first guess at the structure, which DFT may not use (17 atoms): 12 s on 4 vCPUs (AMD EPYC).", "r²SCAN+rVV10 single point, 17 runs (17 atoms): from 6 s (36 k-points, light settings) to 87 s (96 k-points, spin-polarised) on 16 vCPUs, summing to 8.3 min.", "r²SCAN+rVV10 relaxation, 6 runs (17 atoms): from 24 s (48 k-points, 7 steps) to 6.1 min (80 k-points, spin-polarised, 8 steps) on 16 vCPUs, summing to 13 min.", "r²SCAN+rVV10 single point, 21 runs (spin-polarised, light settings): from 32 s (17 atoms, 12 k-points) to 6.7 min (34 atoms, 6 k-points) on 4 vCPUs (Intel Xeon), summing to 49 min.", "r²SCAN+rVV10 single point, 6 runs (34 atoms, 48 k-points, spin-polarised): 2.6 to 8.8 min each on 16 vCPUs (Intel Xeon), summing to 32 min.", "r²SCAN+rVV10 relaxation (34 atoms, 48 k-points, spin-polarised, 6 steps): 12 min on 16 vCPUs (Intel Xeon).", "r²SCAN+rVV10 single point with band energies, 4 runs (34 atoms, spin-polarised): from 2.3 min (48 k-points, bands at 15 k-points) to 15 min (48 k-points, bands at 94 k-points) on 16 vCPUs (Intel Xeon), summing to 24 min.", "r²SCAN+rVV10+SOC single point with band energies (34 atoms, 18 k-points, bands at 14 k-points): 22 min on 16 vCPUs (Intel Xeon).", "Together these used 33 vCPU-hours."]}}